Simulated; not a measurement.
{"formula": "Rb3AgPd2F9", "space_group": "P-3m1", "property": "magnetic ground state among collinear orders", "method": {"name": "r²SCAN", "program": "dft", "known_error": "On oxides and halides that come out as metals without a U in our tests, it told rightly whether a magnet has a net moment or is an antiferromagnet in 25 of 44, and gave moments to 32 of 38 that have no magnetic order. Its competing phases and elements may have used any of our builds. Put on one zero, their energies agreed within 0.13 meV per atom in nine of ten, but about one magnetic run in fifty ended in another state."}, "notes": ["The moments are spins alone, and a site's is that within a sphere whose radius is about 0.4 of its atom's shortest bond.", "Without a U, r²SCAN can turn an insulating oxide or halide with moments into a metal.", "r²SCAN can give a metal moments that are too large, or that the real one lacks, and can choose the wrong order."], "caution": "Some of these results are doubtful; see the notes after them.", "structure": {"cell": {"a": 6.105, "c": 7.491}, "sites": [["Rb", "1a", 0, 0, 0], ["Rb", "2d", "1/3", "2/3", 0.338], ["Ag", "1b", 0, 0, 0.5], ["Pd", "2d", "1/3", "2/3", 0.8382], ["F", "3e", 0.5, 0, 0], ["F", "6i", 0.1717, 0.8283, 0.6756]], "relaxed_in": "r²SCAN", "starting_structure": "a calculated one from the Alexandria database"}, "values": {"magnetic_order": "antiferromagnetic", "kind_of_order_is_decided_in_this_method": true, "net_moment_μB_per_formula_unit": 0.0, "site_moments_μB": {"Ag": [0.22, -0.22], "Pd": [1.06, -1.06]}, "list_of_orders": [{"order": "the ground state's order (spins opposed in all of the Pd–Pd pairs at 4.29 Å and none at 6.19 Å)", "energy_meV_per_magnetic_atom": -67}, {"order": "spins opposed in 2/3 of the Pd–Pd pairs at 4.29 Å and 2/3 at 6.19 Å", "energy_meV_per_magnetic_atom": -35}, {"order": "spins opposed in 1/3 of the Pd–Pd pairs at 4.29 Å and 2/3 at 6.19 Å", "energy_meV_per_magnetic_atom": -1.3}, {"order": "parallel spins", "energy_meV_per_magnetic_atom": 0}]}, "ground_state": {"method": "r²SCAN", "program": "dft", "energy_above_hull_meV_per_atom": 13}, "notes_on_the_results": {"notes": ["By their coarse meshes of k-points, the list's energies can be several meV off.", "Spins are opposed in all of the Pd–Pd pairs at 4.28 Å and in none at 6.11 Å. The spins form (001) layers 2.4 to 5.1 Å apart, two up and two down. The pairs that F bridges at over 140° are Pd–F–Pd at 4.28 Å (180°), all opposed; and Ag–F–Pd at 4.34 Å (180°), all opposed.", "This is the lowest state found from ten collinear starts. The list's distances and energies, per Pd, are from rougher runs with fewer k-points, on the structure relaxed from parallel spins. With the two compared states relaxed and with the full k-points, this state lies 80 meV per Pd below parallel spins. The list leaves out further states, from +11.1 up.", "The ground state's Fermi level lies about 0.2 eV below a gap of about 0.9 eV, with 2 holes between them for every 30 atoms."]}}